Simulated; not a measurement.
{"formula": "Ca4SbS2", "space_group": "Cmcm", "property": "magnetic ground state among collinear orders", "method": {"name": "r²SCAN+rVV10", "program": "dft", "known_error": "On insulators without a U in our tests, it told rightly whether a magnet has a net moment or is an antiferromagnet in 124 of 135, missed measured ordered moments by 0.4 μB on average, and gave an order to 9 of 22 that really have none. Its competing phases and elements may have used any of our builds. Put on one zero, their energies agreed within 0.13 meV per atom in nine of ten, but about one magnetic run in fifty ended in another state."}, "notes": ["The moments are spins alone, and a site's is that within a sphere whose radius is about 0.4 of its atom's shortest bond.", "A label such as Ca2 counts that element's sites, in the structure's order.", "The values leave out spin–orbit coupling."], "caution": "Some of these results are doubtful; see the notes after them.", "structure": {"cell": {"a": 4.205, "b": 13.27, "c": 13.583}, "sites": [["Ca", "4a", 0, 0, 0], ["Ca", "4c", 0, 0.4371, 0.25], ["Ca", "8f", 0, 0.2676, 0.6213], ["Sb", "4c", 0, 0.11, 0.25], ["S", "8f", 0, 0.3669, 0.0559]], "relaxed_in": "r²SCAN+rVV10", "starting_structure": "a calculated one from the Alexandria database"}, "values": {"magnetic_order": "antiferromagnetic", "kind_of_order_is_decided_in_this_method": true, "net_moment_μB_per_formula_unit": 0.0, "site_moments_μB": {"Ca2": [0.07, -0.07], "Ca3": [0.04, -0.04]}, "list_of_orders": [{"order": "the ground state's order", "energy_meV_per_magnetic_atom": -7.8}, {"order": "parallel spins", "energy_meV_per_magnetic_atom": 0}, {"order": "no moments", "energy_meV_per_magnetic_atom": 72}]}, "ground_state": {"method": "r²SCAN+rVV10", "program": "dft", "energy_above_hull_meV_per_atom": 75}, "notes_on_the_results": {"notes": ["By their coarse meshes of k-points, the list's energies can be several meV off.", "Spins are parallel out to 3.85 Å, and opposed in all of the Ca3–Ca3 pairs at 3.94 Å and in none of the Ca2–Ca2 pairs at 4.20 Å.", "This is the lowest state found from eight collinear starts. The list's distances and energies, per magnetic atom, are from rougher runs with fewer k-points, on the structure relaxed from parallel spins. With the full k-points, and relaxed only where that promised a gain, this state lies 7.9 meV per magnetic atom below parallel spins. Relaxing this order promised next to no gain, so its structure is the one to which the parallel start relaxed. Most of the moment lies outside the spheres of the atoms that count as magnetic, so these energies aren't couplings between those atoms' spins. In the list, the states at 0 and +72 are metals. The atoms that count as magnetic here are 3/4 of the Ca.", "In r²SCAN+rVV10, a gap as narrow as this crystal's is often half the real one, or less."]}}